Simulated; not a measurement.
{"material": "amorphous SiO₂/largely crystalline HfO₂ with an oxide layer of U", "family": "dipole layers between amorphous silica and largely crystalline hafnia", "design": {"dopant": "U", "codopant": null, "share": 50}, "added_cations_1e14_per_cm2": {"U": 7.26}, "method": "Learned potentials made this structure. NEP89 quenched the two films, and PET-MAD relaxed them, and then, with every mass set to 25 u, melted the middle of the stack at 5000 K, held it at 3200 K for 4.5 ps, cooled it to 1400 K in 9 ps and then to 100 K, and relaxed it. r²SCAN at 500 eV (PAW, Γ point, dipole correction) then relaxed it for up to 12 steps, towards 0.12 eV/Å. Atoms tagged 0 stayed where the potentials put them, and those tagged 2 moved as one body. The undoped stacks' and crystalline oxides' values were calculated beforehand in the DFT code, with the same PAW files. A threshold shift is the vacuum step of a blank, which is the same stack with a layer of HfO₂, less this stack's.", "check_against_measurements": "This method missed its check: for six elements, differences between mean shifts were 0.32 V off, where 0.25 was allowed and predicting no change gives 0.44. That supports a large change's direction, and not its size. The other quantities are unchecked. No measured shift was compared for U.", "limits": "There is no silicon channel, gate metal or fixed charge, and the layer was put at the interface by hand. The potentials have no explicit long-range electrostatics. PET-MAD's energies favour large dipoles more than r²SCAN's do, so it probably exaggerates differences between layers. The slab's free faces can set its gap. The melt's height is fixed by an assumed volume for each oxide, which the added thickness mostly repeats.", "note": "This is one small glass. Its step scatters from glass to glass by 0.6 to 1.2 V, depending on the layer, so only the mean of many is a prediction. A state's shares are as the DFT code divides it among the atoms, and another division would give other shares.", "zero_of_the_shifts": "The blank only adds HfO₂ to HfO₂, which should shift nothing, yet its vacuum step lies 0.26 ± 0.05 V from that of the stack with no layer, for an unknown cause. So the zero of these shifts is unsure by about that much, and those from the blank were mostly more negative than the measured ones.", "threshold_shift_of_all_cells_V": {"mean": -0.264, "standard_error": 0.067, "cells": 119, "mean_from_the_stack_with_no_layer": -0.005}, "r2SCAN": {"vacuum_step_hafnia_less_silica_eV": -0.891, "slab_gap_eV": 1.314, "highest_filled_state_shares": {"O": 0.96, "Si": 0.0, "Hf": 0.04, "U": 0.0}, "lowest_empty_state_shares": {"O": 0.1, "Si": 0.0, "Hf": 0.0, "U": 0.89}, "threshold_shift_V": -0.95, "largest_force_left_eV_per_angstrom": 0.675, "dopants": {"U": {"effective_coordination_number": 4.3, "oxygen_bond_angstrom": 2.005, "share_of_its_oxygens_on_Si": 0.15, "share_of_its_oxygens_on_Hf": 0.56}}, "Si_O_Si_bridges": 43, "oxygens_on_one_Si": 10, "O_O_bonds": 0}, "structure_from_the_learned_potentials": {"cell_angstrom": [10.5, 10.5, 31.0], "elements": "O Si O Si O O Si Si O Si O Si O O O O Si O O O O Si Si O O O Si O O O O O Si O O O O Si O O O O Si O O Si Si Si O O O Si O O Si O O O O O O Si Si O O O O O Si Si Si Si O Hf O O Hf O O O Hf Hf O O O Hf O Hf O Hf O O Hf O O O O Hf O O O O O Hf Hf O O Hf Hf O O Hf Hf O Hf O O Hf O O O O O O O O Hf O Hf O Hf O O O O O O Hf O O O Hf Hf Hf O U U O O O O O O O O O O O O U O O O U O O U U O U U O O O O O", "tags": "00111000011111000101011110011001010101110110101111110011011000000000001111222222211212111121222212111111212122222222212111122221112212121111211111111111111111111111111111111111", "positions_angstrom": [[10.264, 2.8, 5.601], [2.263, 7.018, 7.146], [6.062, 5.548, 12.493], [4.043, 9.374, 20.805], [3.22, 6.62, 11.196], [3.798, 2.827, 8.391], [10.419, 5.594, 7.641], [8.931, 3.667, 6.11], [3.517, 6.931, 6.143], [8.619, 10.351, 11.446], [4.552, 8.664, 10.126], [3.438, 3.218, 9.931], [7.877, 4.208, 15.12], [4.728, 3.858, 10.665], [2.628, 7.058, 8.726], [5.298, 7.05, 7.967], [6.586, 6.3, 8.559], [2.88, 0.002, 12.638], [7.691, 7.498, 8.624], [8.968, 6.112, 10.642], [1.378, 5.684, 6.963], [3.779, 1.098, 11.876], [3.873, 3.574, 13.744], [9.017, 2.36, 9.946], [4.255, 2.198, 12.993], [4.754, 1.205, 6.449], [3.985, 2.627, 6.786], [7.288, 9.876, 10.529], [2.951, 1.881, 10.708], [5.816, 10.239, 8.42], [1.142, 0.468, 6.232], [8.614, 6.53, 15.944], [9.658, 3.0, 8.671], [9.216, 8.243, 19.756], [2.437, 2.69, 6.238], [0.806, 5.782, 11.888], [10.167, 6.987, 8.418], [6.033, 4.67, 11.155], [2.288, 4.338, 10.211], [5.44, 9.522, 20.045], [7.506, 3.908, 5.324], [1.842, 8.754, 10.673], [5.696, 9.906, 10.047], [3.308, 9.922, 7.542], [0.926, 2.671, 13.765], [5.055, 7.336, 6.379], [0.511, 9.518, 10.096], [9.048, 7.269, 9.524], [6.324, 5.743, 10.002], [8.296, 1.316, 12.128], [10.215, 0.172, 10.932], [2.318, 5.307, 11.536], [1.452, 8.335, 6.638], [1.031, 9.946, 8.638], [3.12, 7.833, 10.126], [7.114, 8.351, 18.179], [5.306, 8.948, 6.156], [8.94, 6.029, 13.222], [9.665, 8.587, 10.149], [5.923, 6.235, 5.514], [10.247, 4.506, 8.824], [1.723, 9.815, 7.216], [6.281, 4.722, 6.085], [6.855, 5.044, 7.574], [4.933, 3.802, 6.157], [8.547, 2.899, 7.493], [9.44, 5.187, 6.42], [0.447, 2.175, 8.086], [0.943, 2.064, 6.517], [4.836, 10.209, 7.114], [9.719, 5.446, 11.95], [8.511, 2.751, 11.427], [9.15, 2.943, 20.711], [8.991, 7.571, 17.812], [0.59, 6.299, 25.613], [0.585, 8.74, 25.674], [9.34, 2.352, 25.252], [2.336, 6.348, 23.654], [4.086, 6.298, 25.611], [2.337, 1.1, 23.67], [2.336, 7.594, 25.243], [5.428, 7.346, 17.73], [8.762, 9.264, 12.628], [9.336, 9.073, 23.861], [3.187, 3.665, 18.005], [5.839, 2.352, 25.252], [5.869, 6.021, 16.281], [7.418, 9.454, 20.087], [3.39, 6.038, 17.099], [2.077, 0.966, 21.484], [5.834, 6.352, 23.653], [8.009, 5.605, 18.225], [0.589, 4.935, 24.136], [2.337, 3.818, 23.855], [7.588, 8.741, 25.676], [0.588, 3.497, 25.671], [3.852, 7.865, 21.41], [9.337, 7.596, 25.244], [0.74, 5.122, 22.084], [0.516, 10.277, 22.043], [7.264, 7.714, 21.287], [4.39, 8.899, 17.224], [7.648, 5.323, 21.896], [1.724, 5.231, 17.874], [4.087, 10.187, 24.152], [5.972, 4.437, 20.285], [9.34, 6.348, 23.657], [4.507, 4.475, 16.403], [7.588, 10.188, 24.154], [5.839, 3.823, 23.857], [7.588, 1.055, 25.629], [2.338, 2.35, 25.252], [0.587, 10.187, 24.153], [9.341, 3.818, 23.853], [7.591, 4.935, 24.134], [0.591, 1.053, 25.629], [4.085, 8.739, 25.672], [9.517, 1.056, 21.493], [4.088, 1.053, 25.628], [6.887, 7.719, 14.191], [1.767, 8.928, 16.691], [0.65, 7.648, 21.592], [8.643, 0.496, 19.459], [5.838, 9.077, 23.865], [7.591, 3.497, 25.667], [5.838, 1.104, 23.67], [5.836, 7.595, 25.243], [9.592, 5.488, 20.213], [9.85, 1.75, 18.374], [3.123, 3.314, 15.206], [4.087, 4.934, 24.136], [2.336, 9.073, 23.861], [4.012, 1.072, 18.04], [9.338, 1.099, 23.671], [5.142, 6.669, 19.496], [7.586, 6.3, 25.607], [1.186, 1.297, 17.264], [2.363, 6.438, 21.568], [0.662, 2.359, 22.139], [7.911, 10.309, 21.89], [4.087, 3.496, 25.668], [0.724, 3.686, 20.647], [7.916, 4.309, 19.869], [5.715, 6.194, 21.356], [7.112, 3.499, 11.309], [1.154, 2.138, 15.445], [9.209, 4.528, 16.771], [8.324, 3.135, 18.222], [2.768, 9.883, 19.889], [5.066, 0.505, 11.066], [9.577, 3.822, 11.994], [2.789, 0.465, 15.449], [4.007, 5.275, 22.009], [5.703, 1.833, 20.176], [5.151, 4.293, 14.457], [5.667, 3.474, 17.647], [3.201, 8.072, 14.184], [9.668, 2.346, 16.297], [0.096, 8.047, 14.307], [2.858, 10.183, 17.533], [1.991, 5.415, 19.862], [7.726, 10.272, 15.036], [0.342, 3.639, 18.571], [8.997, 9.067, 14.681], [3.861, 10.446, 22.021], [0.583, 1.288, 19.915], [9.305, 6.993, 21.516], [4.541, 2.902, 19.295], [0.463, 0.062, 14.428], [7.115, 5.891, 14.347], [1.96, 9.349, 14.224], [2.992, 4.556, 12.809], [9.509, 9.104, 16.721], [0.065, 6.297, 17.724], [2.747, 2.713, 20.576], [0.693, 4.367, 16.129]]}, "structure_after_r2SCAN": {"cell_angstrom": [10.5, 10.5, 31.0], "elements": "O Si O Si O O Si Si O Si O Si O O O O Si O O O O Si Si O O O Si O O O O O Si O O O O Si O O O O Si O O Si Si Si O O O Si O O Si O O O O O O Si Si O O O O O Si Si Si Si O Hf O O Hf O O O Hf Hf O O O Hf O Hf O Hf O O Hf O O O O Hf O O O O O Hf Hf O O Hf Hf O O Hf Hf O Hf O O Hf O O O O O O O O Hf O Hf O Hf O O O O O O Hf O O O Hf Hf Hf O U U O O O O O O O O O O O O U O O O U O O U U O U U O O O O O", "tags": "00111000011111000101011110011001010101110110101111110011011000000000001111222222211212111121222212111111212122222222212111122221112212121111211111111111111111111111111111111111", "positions_angstrom": [[10.264, 2.8, 5.601], [2.263, 7.018, 7.146], [6.331, 5.133, 12.478], [3.929, 8.737, 20.776], [3.109, 6.586, 11.209], [3.798, 2.827, 8.391], [10.419, 5.594, 7.641], [8.931, 3.667, 6.11], [3.517, 6.931, 6.143], [8.566, 10.33, 11.442], [4.522, 8.64, 10.141], [3.368, 3.221, 9.904], [7.632, 3.829, 14.972], [4.605, 3.9, 10.692], [2.628, 7.058, 8.726], [5.298, 7.05, 7.967], [6.586, 6.3, 8.559], [2.847, 0.031, 12.614], [7.691, 7.498, 8.624], [8.88, 6.137, 10.66], [1.378, 5.684, 6.963], [3.761, 1.112, 11.836], [3.738, 3.565, 13.702], [9.226, 2.289, 9.989], [4.231, 2.228, 12.944], [4.754, 1.205, 6.449], [3.985, 2.627, 6.786], [7.253, 9.83, 10.522], [2.911, 1.871, 10.678], [5.816, 10.239, 8.42], [1.142, 0.468, 6.232], [8.793, 5.821, 16.123], [9.658, 3.0, 8.671], [9.157, 7.816, 19.879], [2.437, 2.69, 6.238], [0.668, 5.698, 11.867], [10.167, 6.987, 8.418], [6.043, 4.544, 11.013], [2.19, 4.316, 10.167], [5.322, 8.809, 19.982], [7.506, 3.908, 5.324], [1.813, 8.746, 10.696], [5.666, 9.886, 10.037], [3.308, 9.922, 7.542], [0.81, 2.547, 13.85], [5.055, 7.336, 6.379], [0.49, 9.52, 10.094], [9.04, 7.266, 9.517], [6.234, 5.785, 10.012], [8.182, 1.305, 12.07], [10.195, 0.127, 10.998], [2.187, 5.272, 11.497], [1.452, 8.335, 6.638], [1.031, 9.946, 8.638], [3.086, 7.812, 10.137], [7.118, 7.793, 18.271], [5.306, 8.948, 6.156], [8.875, 6.068, 13.304], [9.652, 8.583, 10.141], [5.923, 6.235, 5.514], [10.247, 4.506, 8.824], [1.723, 9.815, 7.216], [6.281, 4.722, 6.085], [6.855, 5.044, 7.574], [4.933, 3.802, 6.157], [8.547, 2.899, 7.493], [9.44, 5.187, 6.42], [0.447, 2.175, 8.086], [0.943, 2.064, 6.517], [4.836, 10.209, 7.114], [9.567, 5.456, 11.984], [8.409, 2.707, 11.308], [9.149, 2.306, 20.766], [9.092, 7.12, 17.865], [0.589, 5.591, 25.662], [0.584, 8.033, 25.723], [9.338, 1.645, 25.3], [2.335, 5.64, 23.703], [4.084, 5.59, 25.66], [2.336, 0.393, 23.719], [2.335, 6.886, 25.292], [5.34, 6.955, 17.924], [8.655, 9.257, 12.643], [9.335, 8.365, 23.91], [3.08, 3.215, 17.921], [5.838, 1.645, 25.301], [5.906, 5.656, 16.503], [7.32, 8.916, 20.104], [3.322, 5.677, 17.238], [2.084, 0.308, 21.535], [5.832, 5.644, 23.702], [8.255, 5.082, 18.395], [0.588, 4.228, 24.185], [2.336, 3.111, 23.904], [7.586, 8.033, 25.725], [0.586, 2.79, 25.72], [3.644, 7.236, 21.326], [9.336, 6.889, 25.293], [0.84, 4.346, 22.15], [0.509, 9.609, 22.054], [7.173, 7.076, 21.314], [4.219, 8.48, 17.338], [7.612, 4.682, 21.992], [1.607, 4.863, 17.956], [4.086, 9.48, 24.201], [6.064, 3.755, 20.298], [9.338, 5.641, 23.706], [4.412, 4.198, 16.46], [7.587, 9.481, 24.203], [5.837, 3.116, 23.906], [7.587, 0.348, 25.678], [2.336, 1.643, 25.301], [0.586, 9.48, 24.202], [9.34, 3.111, 23.902], [7.589, 4.227, 24.182], [0.589, 0.346, 25.678], [4.084, 8.031, 25.721], [9.515, 0.4, 21.568], [4.087, 0.345, 25.677], [6.936, 7.467, 14.536], [1.702, 8.659, 16.459], [0.579, 6.946, 21.772], [8.478, -0.026, 19.504], [5.837, 8.369, 23.914], [7.59, 2.79, 25.716], [5.836, 0.397, 23.719], [5.835, 6.887, 25.292], [9.573, 5.129, 20.481], [9.727, 1.206, 18.471], [3.021, 3.141, 15.148], [4.086, 4.227, 24.184], [2.335, 8.366, 23.91], [3.932, 0.637, 18.021], [9.337, 0.392, 23.72], [5.142, 5.986, 19.56], [7.584, 5.593, 25.656], [1.027, 0.947, 17.261], [2.328, 5.721, 21.643], [0.649, 1.661, 22.169], [7.94, 9.571, 21.944], [4.085, 2.788, 25.717], [0.781, 3.023, 20.683], [8.05, 3.797, 20.076], [5.708, 5.457, 21.427], [7.04, 3.314, 10.721], [1.137, 1.907, 15.472], [8.902, 3.854, 16.826], [8.12, 2.556, 18.302], [2.7, 9.381, 19.884], [5.042, 0.492, 11.055], [9.241, 3.86, 12.071], [2.7, 0.312, 15.451], [3.999, 4.58, 22.029], [5.344, 1.237, 20.208], [4.916, 4.408, 14.451], [5.554, 3.057, 17.622], [3.225, 8.053, 13.945], [9.458, 2.002, 16.26], [0.107, 7.951, 14.233], [2.727, 9.807, 17.498], [2.011, 4.696, 19.933], [7.767, 10.169, 15.079], [0.059, 3.192, 18.682], [8.965, 8.914, 14.664], [3.848, 9.75, 22.048], [0.493, 0.666, 19.902], [9.184, 6.663, 21.671], [4.442, 2.466, 19.258], [0.388, -0.062, 14.379], [7.084, 5.609, 14.429], [1.914, 9.246, 14.053], [2.796, 4.499, 12.794], [9.373, 8.712, 16.738], [0.435, 6.424, 18.081], [2.666, 2.047, 20.54], [0.534, 3.993, 16.342]]}, "run_times": ["melt and quench of 2 cells with the learned potential PET-MAD, 64 runs (176 atoms): 2,322 to 5,152 s each on 4 vCPUs (AMD EPYC, Intel Xeon).", "r²SCAN relaxation, 127 runs (176 atoms): 468 to 9,899 s each on 16 vCPUs (AMD EPYC, Intel Xeon).", "HSE06 single point, 4 runs (176 atoms): 691 to 1,403 s each on 16 vCPUs (AMD EPYC, Intel Xeon)."]}